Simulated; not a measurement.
{"formula": "Cr3C", "space_group": "Pnma", "property": "magnetic ground state among collinear orders", "method": {"name": "r²SCAN", "program": "dft", "known_error": "On metals of V to Ni other than oxides and halides in our tests, it told rightly whether a magnet has a net moment or is an antiferromagnet in 82 of 96, made strong magnets' net moments 14% too large on average, and gave moments to 13 of 22 that have no magnetic order."}, "notes": ["The moments are spins alone, and a site's is that within a sphere whose radius is about 0.4 of its atom's shortest bond.", "A label such as Cr1 counts that element's sites, in the structure's order.", "Moments that are too large can reverse the polarisation's sign, as they do in iron.", "r²SCAN puts the magnetic metals Cr, Fe and Co too low in energy beside many of their compounds, so one that has been made can seem unstable, most of all where that element is among its competing phases.", "In our tests r²SCAN made most magnetic metals' net moments too large, a few by over half. A weak moment can be several times too large, and even a large one may not be real."], "caution": "Some of these results are doubtful; see the notes after them.", "structure": {"cell": {"a": 5.195, "b": 6.581, "c": 4.559}, "sites": [["Cr", "4c", 0.0272, 0.25, 0.1538], ["Cr", "8d", 0.1764, 0.0571, 0.6594], ["C", "4c", 0.3744, 0.25, 0.9326]], "relaxed_in": "r²SCAN", "starting_structure": "a calculated one from the Materials Project"}, "values": {"magnetic_order": "ferrimagnetic", "kind_of_order_is_decided_in_this_method": true, "net_moment_μB_per_formula_unit": 0.03, "magnetisation_T": 0.009, "site_moments_μB": {"Cr1": -1.24, "Cr2": 0.65}, "spin_polarisation_at_fermi_level_percent": -15, "list_of_orders": [{"order": "the ground state's order (spins opposed in all of the Cr1–Cr2 pairs at 2.43 Å, none of the Cr1–Cr1 pairs at 2.74 Å and none at 3.59 Å)", "energy_meV_per_magnetic_atom": -16.3}, {"order": "spins opposed in all of the Cr1–Cr1 pairs at 2.74 Å and all at 3.59 Å (0.6 μB on only 1/3 of the Cr)", "energy_meV_per_magnetic_atom": -0.9}, {"order": "no moments", "energy_meV_per_magnetic_atom": 0}]}, "ground_state": {"method": "r²SCAN", "program": "dft", "energy_above_hull_meV_per_atom": 113}, "notes_on_the_results": {"notes": ["By their coarse meshes of k-points, the list's energies can be several meV off.", "The polarisation is averaged over about 0.1 eV, and is negative since it favours the minority spin.", "Spins are opposed in all of the Cr1–Cr2 pairs at 2.43 Å and in none of the Cr2–Cr2 pairs at 2.46 Å.", "This is the lowest state found from 68 collinear starts. The list's distances and energies, per Cr, are from rougher runs with fewer k-points, on one structure close to the final one. With the two compared states relaxed and with the full k-points, this state lies 8.7 meV per Cr below the state without moments."]}}